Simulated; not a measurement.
{"formula": "MgRh6As4", "space_group": "P-6m2", "property": "surface energy and work function", "of": {"face": "(1 1 -2 0)", "termination": "RhAs, with Rh at 0.12 Å beneath it as cut"}, "method": {"name": "r²SCAN on a slab", "program": "dft", "known_error": "In our r²SCAN tests, work functions were 0.2 eV too low on average and up to 0.7 (37 faces of 16 crystals), and five elements' mean surface energies within 21% of measurement; compounds' are untested."}, "notes": ["The surface stress is rough: in our test on one face of a metal, it went from 0.8 to 1.9 N/m with the mesh and the thickness.", "The slab is bare and stoichiometric. A learned potential (PET-OMat) chose its cut and starting positions, from which r²SCAN relaxed it. A reconstruction may have been missed, and no other thickness was tried."], "values": {"surface_energy_J_per_m2": 1.49, "work_function_eV": 4.55, "tensile_surface_stress_averaged_over_directions_N_per_m": 1.7, "outer_atoms_move_out_from_slab_middle_A": {"Rh": -0.27, "As": -0.02}}, "structure": {"cell": {"a": 7.288, "c": 3.626}, "sites": [["Mg", "1a", 0, 0, 0], ["Rh", "3j", 0.5346, 0.4654, 0], ["Rh", "3k", 0.1937, 0.8063, 0.5], ["As", "1c", "1/3", "2/3", 0], ["As", "3k", 0.8134, 0.1866, 0.5]], "relaxed_in": "r²SCAN", "starting_structure": "a measured one from the Crystallography Open Database", "slab": {"atoms": 33, "thickness_A": 10.9, "surface_cell": {"a": 3.63, "b": 12.62, "gamma": 90.0}}}, "ground_state": {"method": "r²SCAN", "program": "dft", "energy_above_hull_meV_per_atom": 24, "magnetic_order": "none"}, "notes_on_the_results": {"notes": ["The cut breaks 17.5 Rh–Rh (2.89 Å), 13.1 Rh–As (2.40 to 2.54 Å), 8.7 Mg–As (2.97 Å) and 8.7 Mg–Rh (3.04 Å) bonds per nm², for the two new faces together.", "Another cut of this face gives 1.48 J/m², as the mean of its two sides."]}, "run_times": {"this_property": ["The learned potential PET-OMat, first guess at the structure, which DFT may not use (11 atoms): 8 s on 4 vCPUs (AMD EPYC).", "The learned potential PET-OMat, screening and relaxations of candidate slabs, 4 runs (at most 112 atoms): from 98 s (1 face) to 5.0 min (10 faces) on 16 vCPUs (AMD EPYC), summing to 11 min.", "r²SCAN relaxation in a fixed cell, 6 runs (cell with vacuum): from 38 s (22 atoms, 50 k-points, 5 steps) to 9.7 min (88 atoms, 15 k-points, 9 steps) on 16 vCPUs (AMD EPYC), summing to 15 min.", "r²SCAN single point, 8 runs: from 37 s (22 atoms, 120 k-points, cell with vacuum) to 6.1 min (88 atoms, 35 k-points, cell with vacuum) on 16 vCPUs (AMD EPYC), summing to 14 min.", "r²SCAN single point, 3 runs (11 atoms): from 1.8 min (1,350 k-points) to 2.1 min (1,344 k-points) on 4 vCPUs (AMD EPYC), summing to 5.8 min.", "Together these used 11 vCPU-hours.", "These runs were for 6 cuts of its faces together."]}}